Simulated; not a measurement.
{"formula": "YTaO4", "space_group": "I4_1/a", "property": "point defect", "of": {"defect": "Ti on Ta's site"}, "method": {"name": "HSE06 supercell at one k-point, with the atoms held where r²SCAN left them after a search in PBEsol, and corrected for its size", "program": "VASP 6.6.1, with our DFT code for the band gap and the permittivities, and pydefect 0.10.1 for the correction", "known_error": "Only two deep acceptors' levels were checked, which were 0.06 and 0.13 eV deeper than measured; it binds localised holes less deeply than our study in r²SCAN, by up to 2 eV in the widest gaps."}, "notes": ["Charges from +1 to −2 were calculated, in a supercell of 60 atoms whose images lie 9.9 Å apart. There, at one mean-value k-point, away from Γ, VASP relaxed twelve defect structures with PBEsol, and then, with r²SCAN, the best at each charge that the defect held. A relaxation stops, often at its first step in the second functional, once it is predicted to gain under 4 meV more in the first or 8 meV in the second, and that gain is counted. One that runs out of steps may have up to 50 meV left. The size correction (after Kumagai and Oba) uses a static permittivity of 15 to 21 by axis.", "Where Ti has a partly filled d or f shell, its levels are less sure, since its structures and spins come from semilocal functionals, and a hybrid too can misplace such a shell.", "This Ti has no valence electron left to give once the defect's charge is −1, so at +1 the further holes are on the host's atoms. Only the nearest neighbours are listed, so longer bonds may be left out.", "The remaining notes are on the crystal's structure and ground state.", "In a wide-gap oxide of Ti, V, Nb, Ta, Mo or W, the gap in r²SCAN is typically 0 to 15% below the measured edge of absorption, by our tests."], "caution": "Some of these results are doubtful; see the notes after them.", "values": {"host_band_gap_eV": 6.06, "stable_charges": [1, -1, -2], "transition_levels": [{"charges": "+1/-1", "above_valence_band_eV": 1.2, "below_conduction_band_eV": 4.86}, {"charges": "-1/-2", "above_valence_band_eV": 4.93, "below_conduction_band_eV": 1.13}]}, "structure": {"origin_choice": 2, "cell": {"a": 5.198, "c": 10.96}, "sites": [["Y", "4a", 0, 0.25, 0.125], ["Ta", "4b", 0, 0.25, 0.625], ["O", "16f", 0.1793, 0.0015, 0.7156]], "relaxed_in": "r²SCAN", "starting_structure": "a guess, made by putting other elements into another crystal's structure, and relaxing or resizing it with learned potentials"}, "ground_state": {"method": "r²SCAN", "program": "our DFT code", "energy_above_hull_meV_per_atom": 15, "magnetic_order": "none"}, "notes_on_the_results": {"notes": ["VASP then ran HSE06 on four of the defect's structures and on the perfect cell, with the atoms held. Those are the states that were stable in r²SCAN or might become so, with any other spin that lay lowest in PBEsol but that neither of the two could hold, and the hybrid hasn't tested any other charge. The valence-band top is the perfect cell's highest level, moved by r²SCAN's step from its k-point to the true top, and the gap of 6.1 eV is HSE06's by our DFT code. These values leave out spin–orbit coupling, which narrows the ground state's gap by 0.02 eV.", "As the Fermi level rises through the gap, the defect's charge goes from +1 to −1, then −2. (+1/−1) lies 1.20 eV above the valence-band top and 4.86 eV below the conduction-band bottom. It takes more than one electron at once (negative U), and there the charge 0 lies 0.33 eV higher. (−1/−2) lies 4.93 eV above the valence-band top and 1.13 eV below the conduction-band bottom.", "Counting from the valence-band top, the study from r²SCAN's energies, in the same gap, has (+1/0) at 1.08 eV; (0/−1) at 1.09 eV; (−1/−2) at 5.35 eV. That study's energy at a charge of 0 isn't plain r²SCAN's, whose self-interaction tends to spread a carrier. The trapped hole's energy is taken from its orbital, as calculated in the same structure without that carrier.", "At a charge of −1, it has 4 O at 1.86 Å, where Ta had 4 O at 1.88 Å. At a charge of −2, with one unpaired electron and 96% of the atoms' spin on one Ti, it has 4 O at 1.98 Å, where Ta had 4 O at 1.88 Å. At a charge of +1, it has 5 O at 1.80 to 2.18 Å, where Ta had 4 O at 1.88 Å, and lies 0.5 Å off the site, and one O atom has moved 1.0 Å off its site, and two O have formed a bond of 1.49 Å.", "At a charge of +1, HSE06 leaves a force of 0.8 eV/Å, net of any in the perfect cell, on an atom, so that state might gain up to some tenths of an eV by relaxing. With self-interaction taken out, the study in r²SCAN traps a hole 1.09 eV from the valence-band top, at a charge of 0. Methods can differ by half an eV or more on such a carrier, even on one structure.", "In the study in r²SCAN, the last electron at a charge of −2 is bound hardly more deeply, if at all, than one that traps itself in the perfect crystal, which gains 0.72 eV with its self-interaction avoided. So it may belong or pass to the host, and that charge may not be stable. In such a compound of Ta, HSE06's gap may be too wide as well as too narrow, and the levels' depths err with it.", "The remaining notes are on the crystal's structure and ground state.", "The crystal lies 15 meV per atom above another structure of this formula, a measured one (COD 1535553) in space group P2/c."]}, "run_times": {"this_property": ["Our DFT code, r²SCAN single point (12 atoms, 75 k-points): 7 s on 4 vCPUs (Intel Xeon).", "Our DFT code, HSE06 single point with band energies (12 atoms, 32 k-points, bands at 4 k-points): 28 s on 16 vCPUs (Intel Xeon).", "Our DFT code, r²SCAN single point with band energies (12 atoms, 128 k-points, bands at 4 k-points): 9 s on 4 vCPUs (Intel Xeon).", "Our DFT code, r²SCAN DFPT Γ-point phonons, permittivity and Born charges with their ground state (12 atoms, 75 k-points, further k-points of its own for the field's response): 15 s on 16 vCPUs (AMD EPYC).", "pydefect, finite-size charge corrections, 20 runs: 2 to 4 s each on 4 vCPUs, summing to 43 s.", "Its runs, timed or not, include those on the perfect crystal, and the semilocal search for the defect's structures."]}}